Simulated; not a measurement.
{"formula": "Sc3IrZn3Ge2", "space_group": "P-62m", "property": "relaxed structure and formation energy", "method": {"name": "r²SCAN", "program": "dft", "known_error": "On alloys and other crystals with few anions or none in our tests, it missed measured formation enthalpies by 0.05 eV per atom and volumes by 1.5% on average. Its competing phases and elements may have used one too. Put on one zero, their energies agreed within 0.13 meV per atom in nine of ten, but about one magnetic run in fifty ended in another state."}, "notes": ["A learned potential took the relaxation's first steps, and DFT finished it. No distortion of lower symmetry was looked for, except any that an order of spins or orbitals brings, so the crystal may be unstable against one.", "The values with spin–orbit coupling rest on a further run, with no atom moved. All the others leave it out.", "The hull is built from a list of measured and predicted phases of these elements, in the same method. Most of those were relaxed by a learned potential and then loosely by DFT, which in a few left the potential's cell as it was.", "In our tests the cohesive energies of 22 transition metals missed by 0.4 eV per atom on average, and a compound carries its elements' errors in proportion.", "The states at the Fermi level are averaged over about 0.1 eV.", "The formation energy is relative to hcp Sc (ferromagnetic in r²SCAN, unlike the real metal; the moments lower that metal by about 40 meV per Sc atom), fcc Ir, hcp Zn and diamond Ge.", "Our list of phases has no other structure of this formula, so none was compared."], "structure": {"cell": {"a": 6.646, "c": 4.047}, "sites": [["Sc", "3f", 0.4088, 0, 0], ["Ir", "1a", 0, 0, 0], ["Zn", "3g", 0.7581, 0, 0.5], ["Ge", "2d", "1/3", "2/3", 0.5]], "relaxed_in": "r²SCAN", "before_relaxation": {"source": "a guess, made by putting other elements into another crystal's structure, and relaxing or resizing it with learned potentials", "space_group": "P-62m", "cell": {"a": 6.575, "c": 4.112}, "sites": [["Sc", "3f", 0.4142, 0, 0], ["Ir", "1a", 0, 0, 0], ["Zn", "3g", 0.7602, 0, 0.5], ["Ge", "2d", "1/3", "2/3", 0.5]]}}, "values": {"formation_energy_eV_per_atom": -0.742, "energy_above_hull_meV_per_atom": 0, "cohesive_energy_eV_per_atom": 4.23, "band_gap_eV": 0.0, "states_at_fermi_level_per_eV_per_atom": 0.47, "unenhanced_sommerfeld_coefficient_mJ_per_K2_per_mol_of_atoms": 1.1, "density_g_per_cm3": 7.17, "volume_Å3_per_atom": 17.2, "magnetic_order": "none", "formation_energy_with_spin_orbit_eV_per_atom": -0.739, "band_gap_with_spin_orbit_eV": 0.0, "states_at_fermi_level_with_spin_orbit_per_eV_per_atom": 0.46, "dimensions_of_bonding": 3, "is_polar": false, "nearest_neighbours_Å": {"Zn–Ge": 2.57, "Ir–Zn": 2.58, "Sc–Ir": 2.72}, "neighbours": {"Sc": "1 Ir at 2.72 Å, 4 Ge at 2.85 Å, 6 Zn (2 at 3.08 and 4 at 3.11 Å) and 4 Sc at 3.49 Å", "Ir": "6 Zn at 2.58 Å and 3 Sc at 2.72 Å", "Zn": "2 Ge at 2.57 Å, 2 Ir at 2.58 Å, 2 Zn at 2.78 Å and 6 Sc (2 at 3.08 and 4 at 3.11 Å)", "Ge": "3 Zn at 2.57 Å and 6 Sc at 2.85 Å"}, "shortest_distances_of_other_pairs_Å": {"Ge–Ge": 3.84}, "lowest_mixture_of_other_formulas": [{"formula": "Sc3Zn4Ge2", "space_group": "P-62m", "share_of_atoms": 0.667, "formation_energy_eV_per_atom": -0.625, "structure_is_by_analogy": true}, {"formula": "ScIrGe", "space_group": "Pnma", "share_of_atoms": 0.222, "formation_energy_eV_per_atom": -1.035, "structure_is_from": "the Materials Project"}, {"formula": "ScIr", "space_group": "Pm-3m", "share_of_atoms": 0.056, "formation_energy_eV_per_atom": -1.122, "structure_is_from": "the Materials Project"}, {"formula": "ScIrZn4", "space_group": "F-43m", "share_of_atoms": 0.056, "formation_energy_eV_per_atom": -0.517, "structure_is_from": "Alexandria"}], "energy_above_that_mixture_meV_per_atom": -4}, "notes_on_the_results": {"notes": ["The relaxed crystal is itself among the listed phases, one built by analogy with a form of Sc₃IrGa₃Ge₂.", "No lower state came from starting with parallel or opposed spins."]}, "run_times": {"relaxation_and_ground_state": ["The learned potential PET-MAD, first guess at the structure, which DFT may not use (9 atoms): 8 s on 4 vCPUs (Intel Xeon).", "r²SCAN single point, 11 runs: from 7 s (9 atoms, 243 k-points, light settings) to 50 s (18 atoms, 135 k-points, spin-polarised, light settings) on 4 vCPUs, summing to 3.4 min.", "r²SCAN single point, 3 runs (18 atoms, spin-polarised, light settings): from 27 s (180 k-points) to 31 s (162 k-points) on 16 vCPUs (AMD EPYC), summing to 86 s.", "r²SCAN relaxation (9 atoms, 324 k-points, 6 steps): 29 s on 4 vCPUs (AMD EPYC).", "r²SCAN single point with band energies (9 atoms, 360 k-points, bands at 134 k-points): 30 s on 4 vCPUs (AMD EPYC).", "r²SCAN single point with density of states (9 atoms, 175 k-points, 1,400-point k-mesh for the density of states): 23 s on 4 vCPUs (AMD EPYC).", "r²SCAN+SOC single point with density of states (9 atoms, 175 k-points, 1,400-point k-mesh for the density of states): 33 s on 16 vCPUs (AMD EPYC).", "Together these used 51 vCPU-minutes."]}}